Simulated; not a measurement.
{"series": "the reactions of one O vacancy (at O147, a vacancy of O) in a stack of amorphous Al₂O₃ on monolayer MoS₂, by the reagent", "what_changes": "the reagent", "about": "These values are gathered from the members' own records, and the series may have further members that aren't given here. A pair of members is compared in the methods that have both. The methods disagree on it if two put it in opposite orders, each by more than any stated margin, and it's otherwise too close to tell if one is within that margin. Signs are counted likewise. A percentage is null where the mean size is within the margin. Agreement between methods doesn't show that they're right.", "quantities": [{"quantity": "the barrier from the start, in eV", "methods_and_checks": [{"for": ["H that leaves"], "about": "Plane-wave PAW DFT, with waves that fade out about a cutoff of 510 eV and end at 561, the one k-point (¼, ¼, ¼) and 0.01 eV of Gaussian smearing. A learned potential proposed each route, and r²SCAN and HSE06 each relaxed its ends and its elastic band, unless a member's note says otherwise. The other hybrids are single points on HSE06's path, and the other functionals on r²SCAN's. Each member has its own lowest route, so the partner atoms can differ, as well as what the series changes. A route has a start and an end. Each is this route's own local minimum, with the reactants or the products side by side, and their lowest form can lie well under it. In this stack r²SCAN has rVV10 and HSE06 has D3(BJ), and the others have no dispersion. Against 10 measured activation energies of H₂'s reaction with dangling bonds and of the H's loss, with zero-point terms, HSE06 was 0.35 eV off on average (16% of their size). That missed our marks, but beat predicting no change between like cases. The others' mean misses were: HISS 0.36 eV (17%), r²SCAN 0.39 eV (18%). At the Si and Ge of a channel, its barriers counted from H₂ in the gas were on average 0.33 eV too low (21%), and its energies to free an H atom 0.48 eV too high (18%). Some of the measured barriers count from H₂ dissolved in the oxide, which could move that first error by 0.1 eV (6%) either way. Those are all in Si, SiGe, SiC or SiO₂, and no other material's, passivant's or step's energy was checked. On amorphous Al₂O₃ on monolayer MoS₂: The disorder of so small a cell leaves a built-in field of about 0.4 V/nm in the film, in HSE06, which shifts its levels with depth."}, {"for": ["H₂"], "about": "Plane-wave PAW DFT, with waves that fade out about a cutoff of 510 eV and end at 561, the one k-point (¼, ¼, ¼) and 0.01 eV of Gaussian smearing. A learned potential proposed each route, and r²SCAN and HSE06 each relaxed its ends and its elastic band, unless a member's note says otherwise. The other hybrids are single points on HSE06's path, and the other functionals on r²SCAN's. Each member has its own lowest route, so the partner atoms can differ, as well as what the series changes. A route has a start and an end. Each is this route's own local minimum, with the reactants or the products side by side, and their lowest form can lie well under it. A site alone was relaxed once from the clean stack's structure, with no search for lower forms. In this stack r²SCAN has rVV10 and HSE06 has D3(BJ), and the others have no dispersion. Against 10 measured activation energies of H₂'s reaction with dangling bonds and of the H's loss, with zero-point terms, HSE06 was 0.35 eV off on average (16% of their size). That missed our marks, but beat predicting no change between like cases. The others' mean misses were: HISS 0.36 eV (17%), r²SCAN 0.39 eV (18%). At the Si and Ge of a channel, its barriers counted from H₂ in the gas were on average 0.33 eV too low (21%), and its energies to free an H atom 0.48 eV too high (18%). Some of the measured barriers count from H₂ dissolved in the oxide, which could move that first error by 0.1 eV (6%) either way. Those are all in Si, SiGe, SiC or SiO₂, and no other material's, passivant's or step's energy was checked. On amorphous Al₂O₃ on monolayer MoS₂: The disorder of so small a cell leaves a built-in field of about 0.4 V/nm in the film, in HSE06, which shifts its levels with depth."}], "members": [{"member": "H that leaves", "note": "The step is H in the O vacancy → the vacancy + H on a nearby anion, in a cell of charge +1. In HSE06 an atom over 5 Å away moves by over 0.4 Å between the ends, so the energies may include a change in the stack itself. The two paths differ in whether Al49–O129, Al58–O141 and Al99–O135 change, so some of the functionals' spread may come from that.", "HSE06": 3.06, "HISS": 3.35, "r²SCAN": 3.05}, {"member": "H₂", "note": "The step is the O vacancy + H₂ → 2 H on its cations. In HSE06 and r²SCAN an atom over 5 Å away moves by over 0.4 Å between the ends, so the energies may include a change in the stack itself. In HSE06 the path from the start has to climb at least 0.99 eV out of a well past the top, which is more than its barrier. So no rate is given that way. In HSE06 the path passes a well of at least 0.99 eV, so it is more than one step, and only one of its tops was climbed. In r²SCAN the start's H₂ is stretched, so it is bound to the site and not free. In r²SCAN the path from the start has to climb at least 0.87 eV out of a well past the top, which is more than its barrier. So no rate is given that way. In r²SCAN the path passes a well of at least 0.87 eV, so it is more than one step, and only one of its tops was climbed.", "HSE06": 0.16, "HISS": 0.19, "r²SCAN": 0.09, "RPBE": 0.13}], "agreement": {"margin": 0.05, "all methods": {"on_each_member's_sign": {"agree": 2, "disagree": 0}, "on_each_pair's_order": {"agree": 1, "disagree": 0}}, "HISS against HSE06": {"on_each_member's_sign": {"agree": 2, "disagree": 0}, "on_each_pair's_order": {"agree": 1, "disagree": 0}, "mean_difference": 0.16, "mean_absolute_difference_as_percent_of_the_mean_size": 9.9, "mean_absolute_difference_in_changes_between_members_as_percent_of_their_mean_size": 9.0}, "r²SCAN against HSE06": {"on_each_member's_sign": {"agree": 2, "disagree": 0}, "on_each_pair's_order": {"agree": 1, "disagree": 0}, "mean_difference": -0.04, "mean_absolute_difference_as_percent_of_the_mean_size": 2.5, "mean_absolute_difference_in_changes_between_members_as_percent_of_their_mean_size": 2.1}}}, {"quantity": "the reverse barrier, in eV", "methods_and_checks": [{"for": ["H that leaves"], "about": "Plane-wave PAW DFT, with waves that fade out about a cutoff of 510 eV and end at 561, the one k-point (¼, ¼, ¼) and 0.01 eV of Gaussian smearing. A learned potential proposed each route, and r²SCAN and HSE06 each relaxed its ends and its elastic band, unless a member's note says otherwise. The other hybrids are single points on HSE06's path, and the other functionals on r²SCAN's. Each member has its own lowest route, so the partner atoms can differ, as well as what the series changes. A route has a start and an end. Each is this route's own local minimum, with the reactants or the products side by side, and their lowest form can lie well under it. In this stack r²SCAN has rVV10 and HSE06 has D3(BJ), and the others have no dispersion. Against 10 measured activation energies of H₂'s reaction with dangling bonds and of the H's loss, with zero-point terms, HSE06 was 0.35 eV off on average (16% of their size). That missed our marks, but beat predicting no change between like cases. The others' mean misses were: HISS 0.36 eV (17%), r²SCAN 0.39 eV (18%). At the Si and Ge of a channel, its barriers counted from H₂ in the gas were on average 0.33 eV too low (21%), and its energies to free an H atom 0.48 eV too high (18%). Some of the measured barriers count from H₂ dissolved in the oxide, which could move that first error by 0.1 eV (6%) either way. Those are all in Si, SiGe, SiC or SiO₂, and no other material's, passivant's or step's energy was checked. On amorphous Al₂O₃ on monolayer MoS₂: The disorder of so small a cell leaves a built-in field of about 0.4 V/nm in the film, in HSE06, which shifts its levels with depth."}, {"for": ["H₂"], "about": "Plane-wave PAW DFT, with waves that fade out about a cutoff of 510 eV and end at 561, the one k-point (¼, ¼, ¼) and 0.01 eV of Gaussian smearing. A learned potential proposed each route, and r²SCAN and HSE06 each relaxed its ends and its elastic band, unless a member's note says otherwise. The other hybrids are single points on HSE06's path, and the other functionals on r²SCAN's. Each member has its own lowest route, so the partner atoms can differ, as well as what the series changes. A route has a start and an end. Each is this route's own local minimum, with the reactants or the products side by side, and their lowest form can lie well under it. A site alone was relaxed once from the clean stack's structure, with no search for lower forms. In this stack r²SCAN has rVV10 and HSE06 has D3(BJ), and the others have no dispersion. Against 10 measured activation energies of H₂'s reaction with dangling bonds and of the H's loss, with zero-point terms, HSE06 was 0.35 eV off on average (16% of their size). That missed our marks, but beat predicting no change between like cases. The others' mean misses were: HISS 0.36 eV (17%), r²SCAN 0.39 eV (18%). At the Si and Ge of a channel, its barriers counted from H₂ in the gas were on average 0.33 eV too low (21%), and its energies to free an H atom 0.48 eV too high (18%). Some of the measured barriers count from H₂ dissolved in the oxide, which could move that first error by 0.1 eV (6%) either way. Those are all in Si, SiGe, SiC or SiO₂, and no other material's, passivant's or step's energy was checked. On amorphous Al₂O₃ on monolayer MoS₂: The disorder of so small a cell leaves a built-in field of about 0.4 V/nm in the film, in HSE06, which shifts its levels with depth."}], "members": [{"member": "H that leaves", "note": "The step is H in the O vacancy → the vacancy + H on a nearby anion, in a cell of charge +1. In HSE06 an atom over 5 Å away moves by over 0.4 Å between the ends, so the energies may include a change in the stack itself. The two paths differ in whether Al49–O129, Al58–O141 and Al99–O135 change, so some of the functionals' spread may come from that.", "HSE06": 0.85, "HISS": 0.89, "r²SCAN": 0.77}, {"member": "H₂", "note": "The step is the O vacancy + H₂ → 2 H on its cations. In HSE06 and r²SCAN an atom over 5 Å away moves by over 0.4 Å between the ends, so the energies may include a change in the stack itself. In HSE06 the path from the start has to climb at least 0.99 eV out of a well past the top, which is more than its barrier. So no rate is given that way. In HSE06 the path passes a well of at least 0.99 eV, so it is more than one step, and only one of its tops was climbed. In r²SCAN the start's H₂ is stretched, so it is bound to the site and not free. In r²SCAN the path from the start has to climb at least 0.87 eV out of a well past the top, which is more than its barrier. So no rate is given that way. In r²SCAN the path passes a well of at least 0.87 eV, so it is more than one step, and only one of its tops was climbed.", "HSE06": 2.92, "HISS": 3.2, "r²SCAN": 2.9, "RPBE": 2.63}], "agreement": {"margin": 0.05, "all methods": {"on_each_member's_sign": {"agree": 2, "disagree": 0}, "on_each_pair's_order": {"agree": 1, "disagree": 0}}, "HISS against HSE06": {"on_each_member's_sign": {"agree": 2, "disagree": 0}, "on_each_pair's_order": {"agree": 1, "disagree": 0}, "mean_difference": 0.16, "mean_absolute_difference_as_percent_of_the_mean_size": 8.5, "mean_absolute_difference_in_changes_between_members_as_percent_of_their_mean_size": 11.6}, "r²SCAN against HSE06": {"on_each_member's_sign": {"agree": 2, "disagree": 0}, "on_each_pair's_order": {"agree": 1, "disagree": 0}, "mean_difference": -0.05, "mean_absolute_difference_as_percent_of_the_mean_size": 2.7, "mean_absolute_difference_in_changes_between_members_as_percent_of_their_mean_size": 2.9}}}, {"quantity": "the reaction energy, in eV", "methods_and_checks": [{"for": ["H that leaves"], "about": "Plane-wave PAW DFT, with waves that fade out about a cutoff of 510 eV and end at 561, the one k-point (¼, ¼, ¼) and 0.01 eV of Gaussian smearing. A learned potential proposed each route, and r²SCAN and HSE06 each relaxed its ends and its elastic band, unless a member's note says otherwise. The other hybrids are single points on HSE06's path, and the other functionals on r²SCAN's. Each member has its own lowest route, so the partner atoms can differ, as well as what the series changes. A route has a start and an end. Each is this route's own local minimum, with the reactants or the products side by side, and their lowest form can lie well under it. In this stack r²SCAN has rVV10 and HSE06 has D3(BJ), and the others have no dispersion. Against 10 measured activation energies of H₂'s reaction with dangling bonds and of the H's loss, with zero-point terms, HSE06 was 0.35 eV off on average (16% of their size). That missed our marks, but beat predicting no change between like cases. The others' mean misses were: HISS 0.36 eV (17%), r²SCAN 0.39 eV (18%). At the Si and Ge of a channel, its barriers counted from H₂ in the gas were on average 0.33 eV too low (21%), and its energies to free an H atom 0.48 eV too high (18%). Some of the measured barriers count from H₂ dissolved in the oxide, which could move that first error by 0.1 eV (6%) either way. Those are all in Si, SiGe, SiC or SiO₂, and no other material's, passivant's or step's energy was checked. On amorphous Al₂O₃ on monolayer MoS₂: The disorder of so small a cell leaves a built-in field of about 0.4 V/nm in the film, in HSE06, which shifts its levels with depth."}, {"for": ["H₂"], "about": "Plane-wave PAW DFT, with waves that fade out about a cutoff of 510 eV and end at 561, the one k-point (¼, ¼, ¼) and 0.01 eV of Gaussian smearing. A learned potential proposed each route, and r²SCAN and HSE06 each relaxed its ends and its elastic band, unless a member's note says otherwise. The other hybrids are single points on HSE06's path, and the other functionals on r²SCAN's. Each member has its own lowest route, so the partner atoms can differ, as well as what the series changes. A route has a start and an end. Each is this route's own local minimum, with the reactants or the products side by side, and their lowest form can lie well under it. A site alone was relaxed once from the clean stack's structure, with no search for lower forms. In this stack r²SCAN has rVV10 and HSE06 has D3(BJ), and the others have no dispersion. Against 10 measured activation energies of H₂'s reaction with dangling bonds and of the H's loss, with zero-point terms, HSE06 was 0.35 eV off on average (16% of their size). That missed our marks, but beat predicting no change between like cases. The others' mean misses were: HISS 0.36 eV (17%), r²SCAN 0.39 eV (18%). At the Si and Ge of a channel, its barriers counted from H₂ in the gas were on average 0.33 eV too low (21%), and its energies to free an H atom 0.48 eV too high (18%). Some of the measured barriers count from H₂ dissolved in the oxide, which could move that first error by 0.1 eV (6%) either way. Those are all in Si, SiGe, SiC or SiO₂, and no other material's, passivant's or step's energy was checked. On amorphous Al₂O₃ on monolayer MoS₂: The disorder of so small a cell leaves a built-in field of about 0.4 V/nm in the film, in HSE06, which shifts its levels with depth."}], "members": [{"member": "H that leaves", "note": "The step is H in the O vacancy → the vacancy + H on a nearby anion, in a cell of charge +1. In HSE06 an atom over 5 Å away moves by over 0.4 Å between the ends, so the energies may include a change in the stack itself. The two paths differ in whether Al49–O129, Al58–O141 and Al99–O135 change, so some of the functionals' spread may come from that.", "HSE06": 2.21, "HISS": 2.46, "r²SCAN": 2.28}, {"member": "H₂", "note": "The step is the O vacancy + H₂ → 2 H on its cations. In HSE06 and r²SCAN an atom over 5 Å away moves by over 0.4 Å between the ends, so the energies may include a change in the stack itself. In HSE06 the path from the start has to climb at least 0.99 eV out of a well past the top, which is more than its barrier. So no rate is given that way. In HSE06 the path passes a well of at least 0.99 eV, so it is more than one step, and only one of its tops was climbed. In r²SCAN the start's H₂ is stretched, so it is bound to the site and not free. In r²SCAN the path from the start has to climb at least 0.87 eV out of a well past the top, which is more than its barrier. So no rate is given that way. In r²SCAN the path passes a well of at least 0.87 eV, so it is more than one step, and only one of its tops was climbed.", "HSE06": -2.76, "HISS": -3.02, "r²SCAN": -2.8, "RPBE": -2.5}], "agreement": {"margin": 0.05, "all methods": {"on_each_member's_sign": {"agree": 2, "disagree": 0}, "on_each_pair's_order": {"agree": 1, "disagree": 0}}, "HISS against HSE06": {"on_each_member's_sign": {"agree": 2, "disagree": 0}, "on_each_pair's_order": {"agree": 1, "disagree": 0}, "mean_difference": -0.005, "mean_absolute_difference_as_percent_of_the_mean_size": 10.3, "mean_absolute_difference_in_changes_between_members_as_percent_of_their_mean_size": 10.3}, "r²SCAN against HSE06": {"on_each_member's_sign": {"agree": 2, "disagree": 0}, "on_each_pair's_order": {"agree": 1, "disagree": 0}, "mean_difference": 0.015, "mean_absolute_difference_as_percent_of_the_mean_size": 2.2, "mean_absolute_difference_in_changes_between_members_as_percent_of_their_mean_size": 2.2}}}]}